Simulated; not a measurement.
{"formula": "SnPO3F", "space_group": "P2_1/c", "property": "point defect", "of": {"defect": "Li on Sn's site"}, "method": {"name": "HSE06 supercell at one k-point, with the atoms held where r²SCAN+rVV10 left them after a search in PBEsol, and corrected for its size", "program": "VASP 6.6.1, with our DFT code for the band gap and the permittivities, and pydefect 0.10.1 for the correction", "known_error": "Only two deep acceptors' levels were checked, which were 0.06 and 0.13 eV deeper than measured; it binds localised holes less deeply than our study in r²SCAN, by up to 2 eV in the widest gaps."}, "notes": ["Charges from +1 to −1 were calculated, in a supercell of 96 atoms whose images lie 10.3 Å apart. There, at one mean-value k-point, away from Γ, VASP relaxed nine defect structures with PBEsol, and then, with r²SCAN+rVV10, the best at each charge that the defect held. A relaxation stops, often at its first step in the second functional, once it is predicted to gain under 4 meV more in the first or 8 meV in the second, and that gain is counted. One that runs out of steps may have up to 50 meV left. The size correction (after Kumagai and Oba) uses a static permittivity of 7.8 to 8.9 by axis.", "Only the nearest neighbours are listed, so longer bonds may be left out.", "The remaining notes are on the crystal's structure and ground state.", "The gap in r²SCAN+rVV10 is typically 20 to 30% too narrow, by our tests."], "caution": "Some of these results are doubtful; see the notes after them.", "values": {"host_band_gap_eV": 4.45, "stable_charges": [0, -1], "further_charges_may_be_stable": true, "transition_levels": [{"charges": "0/-1", "above_valence_band_eV": null, "below_conduction_band_eV": null}]}, "structure": {"cell": {"a": 4.623, "b": 12.443, "c": 6.099, "beta": 98.1}, "sites": [["Sn", "4e", 0.0289, 0.1249, 0.2655], ["P", "4e", 0.4029, 0.6483, 0.8419], ["O", "4e", 0.2132, 0.7302, 0.7071], ["O", "4e", 0.2401, 0.5752, 0.9829], ["O", "4e", 0.3138, 0.1948, 0.5387], ["F", "4e", 0.4998, 0.5718, 0.6614]], "relaxed_in": "r²SCAN+rVV10", "starting_structure": "a calculated one from the Materials Project"}, "ground_state": {"method": "r²SCAN+rVV10", "program": "our DFT code", "energy_above_hull_meV_per_atom": 0, "magnetic_order": "none"}, "notes_on_the_results": {"notes": ["VASP then ran HSE06 on two of the defect's structures and on the perfect cell, with the atoms held. Those are the states that were stable in r²SCAN or might become so, and the hybrid hasn't tested any other charge. The valence-band top is the perfect cell's highest level, moved by r²SCAN's step from its k-point to the true top, and the gap of 4.5 eV is HSE06's by our DFT code. These values leave out spin–orbit coupling, which narrows the ground state's gap by 0.02 eV.", "As the Fermi level rises through the gap, the defect's charge goes from 0 to −1. (0/−1) isn't settled: at a charge of 0, the study in r²SCAN, with self-interaction taken out, traps its hole, and the hybrid binds it less than that study does, and by under 0.6 eV if at all, on a structure from that study. It isn't known whether the defect can turn positive.", "Counting from the valence-band top, the study from r²SCAN+rVV10's energies, in the same gap, has (0/−1) at 1.29 eV. That study's energy at a charge of 0 isn't plain r²SCAN's, whose self-interaction tends to spread a carrier. The trapped hole's energy is taken from its orbital, as calculated in the same structure without that carrier.", "At a charge of −1, it has 3 O at 1.87 to 1.92 Å, where Sn had 3 O at 2.14 to 2.20 Å, and lies 0.7 Å off the site.", "With self-interaction taken out, the study in r²SCAN traps a hole 1.29 eV from the valence-band top, at a charge of 0. Methods can differ by half an eV or more on such a carrier, even on one structure.", "These further numbers aren't settled. A state at a charge of 0 isn't counted, since a carrier is bound less than in r²SCAN with its self-interaction taken out. If it is counted, then by HSE06's own states, at 0 and −1, (0/−1) lies 0.55 eV above the valence-band top.", "No starting structure put a second hole into the first one's distortion, so a state with two may lie lower than any here, which would deepen its level or add one.", "HSE06 often makes so wide a gap too narrow, by a few tenths of an eV or, in the widest, by over 2 eV, so levels may lie further from one edge or both than is given, and one just inside the true gap may be missed."]}, "run_times": {"this_property": ["Our DFT code, r²SCAN single point (24 atoms, 24 k-points): 14 s on 4 vCPUs (AMD EPYC).", "Our DFT code, r²SCAN single point (24 atoms, 112 k-points): 11 s on 16 vCPUs (AMD EPYC).", "Our DFT code, r²SCAN single point with band energies, 3 runs (24 atoms): from 7 s (24 k-points, bands at 24 k-points) to 13 s (56 k-points, bands at 4 k-points) on 16 vCPUs (AMD EPYC), summing to 33 s.", "Our DFT code, HSE06 single point with band energies (24 atoms, 18 k-points, bands at 1 k-point): 2.1 min on 16 vCPUs (AMD EPYC).", "Our DFT code, r²SCAN DFPT Γ-point phonons, permittivity and Born charges with their ground state (24 atoms, 24 k-points, further k-points of its own for the field's response): 65 s on 16 vCPUs (AMD EPYC).", "pydefect, finite-size charge corrections, 14 runs: 2 to 5 s each on 4 vCPUs, summing to 42 s.", "Its runs, timed or not, include those on the perfect crystal, and the semilocal search for the defect's structures."]}}